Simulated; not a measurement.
{"material": "amorphous As₃₅Ge₃₄S₃₁", "family": "infrared chalcogenide glasses", "design": {"base": "S", "second": "Ge", "second_percent": 34, "third": "As", "third_percent": 35, "fourth": null, "fourth_percent": 0}, "nominal_atomic_percent": {"As": 35.0, "Ge": 34.0, "S": 31.0}, "method": "One cell of this glass, which learned potentials quenched from the melt and DFT then relaxed. One cell's values scatter about the glass's. The melts were cooled under a load, which was chosen to bring six trial glasses near their measured densities. So fast a quench leaves more disorder than a real glass has, and the composition may really crystallise or unmix. VASP then calculated the cells in r²SCAN+rVV10 at one k-point, without spin. A cell counts as relaxed if no force is over 0.15 eV/Å. A learned potential proposes how the ions follow a strain or a field, and directions in which it slides are pinned. That can leave one cell's modulus a fifth too high. The moduli are Voigt's averages, an upper bound. Neighbours are counted within 0.4 Å of the sum of their covalent radii but not across four-membered rings, and their means are over the atoms. The mean bond length averages each kind of bond's median. The formation energy is from the elements' crystals and molecules, whose runs had their own cutoff and k-meshes, with no correction. The electrons' responses are plain r²SCAN's. The spectrum is of independent electrons on a finer mesh, with the empty bands raised by HSE06's shift. Tauc's line is fitted where α is 100,000 to 400,000 per cm. The index is at 1550 nm, from that spectrum alone. The index leaves out the defects' absorption, below the Tauc gap or under 0.25 eV in r²SCAN. A nearly gapless cell's index can be a fifth from the others'.", "check_against_measurements": {"summary": "Against measurements on chalcogenide films and glasses, this method's mean error, and its root-mean-square error in a change, were: density 3% low and 4% (32 cases, and 1 with no value); Young's modulus 14% low and 20% (32 cases); index 7% high and 11% (18 cases); dielectric constant κ 4% high and 24% (8 cases, and 2 with no value); Tauc gap 22% low and 29% (27 cases). Over amorphous materials of all sorts, they were 1% high and 2% for 50 bond lengths, and 1% high and 13% for 53 coordination numbers. Between like materials the Tauc gap did no better than predicting no change. There were too few cases to judge dielectric constant κ. No formation energy or thermal conductivity was compared.", "properties": {"density": {"bar": "met", "least_change_taken_as_resolved": "10%"}, "Young's modulus": {"bar": "missed, with an error in a change of 20%, against a bar of 13% and 44% for predicting no change", "least_change_taken_as_resolved": "22%"}, "refractive index": {"bar": "missed, with an error in a change of 11%, against a bar of 3.5% and 22% for predicting no change", "least_change_taken_as_resolved": "13%"}, "mean bond length": {"bar": "missed, with an error in a change of 2.7% among films, against a bar of 2% and 22% for predicting no change", "least_change_taken_as_resolved": "4%"}, "mean coordination number": {"bar": "missed, with an error in a change of 13% (15% among films), against a bar of 10% and 69% for predicting no change", "least_change_taken_as_resolved": "17%"}}, "failed": {"Tauc gap, between like materials": "an error in a change of 29%, against a bar of 9% and 24% for predicting no change"}}, "atoms_in_the_cell": {"As": 36, "Ge": 35, "S": 32}, "density_g_per_cm3": 4.11, "youngs_modulus_gpa": 40.115, "mean_coordination": 3.029, "mean_bond_length_angstrom": 2.388, "formation_energy_ev_per_atom": -0.08, "static_dielectric_constant": 12.877, "refractive_index": 3.292, "tauc_gap_ev": 0.99, "bulk_modulus_gpa": 28.956, "shear_modulus_gpa": 15.804, "electronic_dielectric_constant": 9.715, "hse06_gap_between_levels_at_gamma_ev": 0.945, "failures": [], "structure_from_the_learned_potential": {"cubic_cell_side_angstrom": 13.695, "positions_angstrom": {"As": [[12.853, 0.408, 8.172], [8.975, 6.713, 7.728], [8.14, 6.545, 12.829], [4.284, 3.085, 1.239], [3.62, 3.059, 5.09], [3.939, 0.643, 0.994], [13.168, 12.662, 6.178], [3.602, 7.269, 5.956], [9.42, 2.639, 1.638], [3.081, 0.081, 7.536], [6.198, 9.576, 10.971], [9.875, 8.363, 9.301], [12.934, 12.246, 9.823], [11.469, 3.581, 8.474], [1.463, 1.245, 8.907], [3.898, 11.576, 12.723], [4.904, 8.346, 7.825], [8.138, 13.47, 0.56], [10.248, 13.412, 7.307], [7.579, 2.985, 8.912], [1.899, 3.651, 2.143], [7.756, 2.914, 6.459], [4.427, 12.249, 8.865], [9.32, 11.403, 11.272], [12.034, 5.786, 11.777], [1.005, 13.58, 10.912], [1.775, 12.005, 0.351], [10.218, 1.023, 5.194], [10.746, 1.623, 10.929], [7.576, 12.844, 10.278], [1.207, 2.641, 0.034], [8.622, 11.141, 13.633], [7.147, 5.22, 5.863], [4.364, 0.312, 12.326], [12.148, 7.451, 9.968], [12.97, 4.246, 4.026]], "Ge": [[5.111, 7.901, 4.089], [2.713, 11.833, 10.609], [4.804, 1.941, 7.014], [4.486, 10.329, 3.531], [3.312, 10.193, 8.074], [12.427, 5.826, 8.087], [5.333, 2.689, 3.41], [4.65, 5.028, 6.143], [9.716, 5.06, 11.693], [12.617, 0.86, 4.789], [4.66, 6.446, 10.996], [10.935, 11.422, 0.86], [10.233, 3.167, 6.358], [6.313, 9.726, 6.395], [9.494, 11.234, 6.131], [6.043, 13.327, 1.866], [6.837, 4.653, 3.458], [11.541, 8.574, 4.805], [13.404, 8.808, 3.055], [1.86, 12.502, 5.846], [8.983, 0.942, 9.28], [2.361, 11.398, 2.717], [1.009, 5.987, 1.536], [1.987, 4.564, 12.332], [7.868, 7.825, 10.762], [11.192, 12.994, 11.439], [9.418, 2.814, 12.718], [11.959, 2.775, 2.139], [6.862, 0.404, 12.28], [2.151, 5.118, 8.893], [8.85, 10.87, 3.609], [11.741, 7.376, 13.613], [12.627, 9.538, 0.797], [9.381, 4.67, 9.239], [11.009, 6.62, 6.253]], "S": [[0.931, 4.062, 10.403], [12.705, 3.172, 0.036], [1.541, 6.608, 13.14], [2.139, 10.292, 6.155], [6.555, 6.103, 9.868], [0.831, 5.731, 7.218], [1.839, 9.958, 9.752], [12.409, 6.183, 1.781], [8.632, 4.739, 2.023], [11.356, 9.921, 6.595], [7.159, 8.344, 4.862], [7.18, 2.642, 12.329], [6.387, 0.724, 3.804], [2.839, 7.008, 9.789], [9.947, 8.798, 3.322], [2.656, 13.316, 3.902], [10.658, 12.189, 2.928], [12.037, 13.077, 13.497], [12.974, 0.826, 2.591], [13.638, 2.745, 5.504], [7.938, 10.537, 7.652], [0.338, 10.95, 3.556], [5.441, 6.254, 2.565], [5.379, 11.445, 5.292], [1.657, 7.612, 2.957], [9.576, 7.907, 0.186], [5.768, 11.069, 1.838], [0.828, 10.03, 13.363], [4.126, 4.098, 8.26], [10.73, 4.806, 4.807], [4.946, 8.261, 12.272], [4.202, 4.49, 11.949]]}}, "structure_relaxed_by_dft": {"cubic_cell_side_angstrom": 13.628, "positions_angstrom": {"As": [[12.864, 0.481, 8.182], [8.887, 6.689, 7.674], [8.041, 6.535, 12.721], [4.289, 3.083, 1.209], [3.549, 2.985, 5.035], [3.886, 0.669, 0.974], [13.197, 12.647, 6.223], [3.559, 7.205, 5.849], [9.374, 2.533, 1.622], [3.176, 0.061, 7.572], [6.037, 9.551, 10.773], [9.813, 8.368, 9.229], [12.883, 12.195, 9.772], [11.427, 3.586, 8.405], [1.583, 1.312, 8.914], [3.886, 11.486, 12.689], [4.874, 8.214, 7.818], [8.093, 13.405, 0.544], [10.231, 13.351, 7.37], [7.528, 2.975, 8.862], [1.887, 3.645, 2.132], [7.686, 2.862, 6.416], [4.476, 12.073, 8.846], [9.309, 11.328, 11.236], [11.988, 5.783, 11.721], [1.056, 13.542, 10.864], [1.751, 11.959, 0.366], [10.177, 0.978, 5.188], [10.714, 1.646, 10.876], [7.57, 12.754, 10.215], [1.22, 2.603, 0.02], [8.566, 11.052, 13.574], [7.032, 5.178, 5.874], [4.335, 0.306, 12.246], [12.095, 7.45, 9.911], [12.858, 4.248, 3.98]], "Ge": [[5.123, 7.842, 4.054], [2.712, 11.742, 10.561], [4.82, 1.918, 6.933], [4.475, 10.25, 3.519], [3.291, 10.07, 8.047], [12.385, 5.824, 8.035], [5.303, 2.673, 3.404], [4.555, 4.972, 6.092], [9.661, 5.068, 11.616], [12.596, 0.866, 4.793], [4.624, 6.421, 10.996], [10.883, 11.403, 0.893], [10.175, 3.146, 6.31], [6.28, 9.631, 6.418], [9.427, 11.203, 6.135], [5.995, 13.263, 1.831], [6.798, 4.631, 3.447], [11.473, 8.535, 4.774], [13.339, 8.776, 3.049], [1.944, 12.464, 5.847], [8.953, 0.948, 9.231], [2.355, 11.33, 2.711], [1.033, 5.994, 1.52], [1.949, 4.539, 12.252], [7.776, 7.859, 10.675], [11.152, 12.953, 11.394], [9.351, 2.811, 12.635], [11.911, 2.721, 2.111], [6.83, 0.383, 12.201], [2.133, 5.068, 8.828], [8.786, 10.86, 3.586], [11.634, 7.355, 13.554], [12.54, 9.516, 0.803], [9.342, 4.658, 9.163], [10.933, 6.601, 6.219]], "S": [[0.832, 4.066, 10.33], [12.648, 3.13, 0.009], [1.533, 6.602, 13.041], [2.13, 10.23, 6.123], [6.512, 6.0, 9.894], [0.844, 5.713, 7.139], [1.779, 9.888, 9.702], [12.369, 6.155, 1.784], [8.569, 4.643, 1.988], [11.306, 9.895, 6.566], [7.171, 8.289, 4.865], [7.124, 2.633, 12.206], [6.378, 0.721, 3.771], [2.8, 6.949, 9.771], [9.912, 8.811, 3.246], [2.643, 13.282, 3.869], [10.602, 12.217, 2.946], [11.97, 13.082, 13.469], [13.012, 0.824, 2.602], [13.537, 2.795, 5.523], [7.887, 10.469, 7.694], [0.328, 10.917, 3.556], [5.499, 6.264, 2.471], [5.388, 11.365, 5.298], [1.69, 7.626, 2.927], [9.466, 7.774, 0.312], [5.74, 11.019, 1.798], [0.819, 9.988, 13.281], [4.109, 4.014, 8.196], [10.626, 4.797, 4.746], [4.893, 8.247, 12.25], [4.156, 4.412, 11.887]]}}, "run_times": ["melt and quench on a learned NEP in LAMMPS, and an anneal on PET-MAD-S 1.6, 6 runs (97 to 103 atoms): 953 to 1,072 s each on 4 vCPUs (Intel Xeon).", "r²SCAN+rVV10 relaxation in VASP, 6 runs (97 to 103 atoms): 310 to 1,764 s each on 16 vCPUs (AMD EPYC, Intel Xeon).", "r²SCAN response to a field in VASP, 4 runs (97 to 103 atoms): 1,531 to 4,398 s each on 16 vCPUs (AMD EPYC, Intel Xeon).", "r²SCAN+rVV10 force constants in VASP, 4 runs (97 to 103 atoms): 388 to 779 s each on 16 vCPUs (AMD EPYC, Intel Xeon).", "r²SCAN+rVV10 elastic constants in VASP, 6 runs (97 to 103 atoms): 650 to 1,581 s each on 16 vCPUs (AMD EPYC, Intel Xeon).", "HSE06 levels in VASP, 4 runs (97 to 103 atoms): 118 to 196 s each on 16 vCPUs (AMD EPYC, Intel Xeon).", "r²SCAN optical spectrum in VASP, 4 runs (97 to 103 atoms): 348 to 687 s each on 16 vCPUs (AMD EPYC, Intel Xeon)."]}